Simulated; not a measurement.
{"formula": "Y8FeAg2", "space_group": "C2/m", "property": "altermagnetism and spin splitting", "method": {"name": "r²SCAN", "program": "dft", "known_error": "Its classing of a given order agreed with a second analysis for all 137 antiferromagnets in our tests, so it is as sure as the calculated order and structure."}, "notes": ["The remaining notes are on the crystal's structure and ground state.", "r²SCAN puts the magnetic metals Cr, Fe and Co too low in energy beside many of their compounds, so one that has been made can seem unstable, most of all where that element is among its competing phases.", "r²SCAN can give a metal moments that are too large, or that the real one lacks, and can choose the wrong order."], "structure": {"cell": {"a": 17.591, "b": 5.249, "c": 6.933, "beta": 109.01}, "sites": [["Y", "4i", 0.0915, 0, 0.4401], ["Y", "4i", 0.1645, 0, 0.9685], ["Y", "4i", 0.304, 0, 0.6929], ["Y", "4i", 0.4706, 0, 0.2108], ["Fe", "2a", 0, 0, 0], ["Ag", "4i", 0.3171, 0, 0.29]], "relaxed_in": "r²SCAN", "starting_structure": "a guess, made by putting other elements into a known structure and scaling its cell"}, "values": {"is_altermagnet": false, "largest_spin_moment_within_a_sphere_μB": 2.71}, "ground_state": {"method": "r²SCAN", "program": "dft", "energy_above_hull_meV_per_atom": 70, "magnetic_order": "antiferromagnetic"}, "notes_on_the_results": {"notes": ["In the calculated order, spins are opposed in all of the Fe–Fe pairs at 5.25 Å and in all at 6.93 Å. The real crystal's pattern can be another.", "It isn't an altermagnet, since a translation takes one spin's atoms to the other's, which makes the two spins' bands the same at every k-point. None of the orders that were searched is one."]}}